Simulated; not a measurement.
{"property": "core-level binding energies and their shifts (XPS)", "surface": "Mo(110), with half a layer of O in threefold hollows (2×1)", "species": "MeSH (methanethiol), adsorbed whole. Its S is bonded to 1 Mo of the surface. It donates 1 hydrogen bond.", "structure_from": "r²SCAN+rVV10 in our DFT code relaxed it, after a search with a learned potential. It's the lowest structure found in which the adsorbate stays whole, but the search also met a lower product of a reaction. In that functional it lies at -1.17 eV from the clean slab and the free adsorbate.", "series": ["Core levels after adsorption of H2S and the thiols, RSH, on Mo(110), with half a layer of O in threefold hollows (2×1), changing the group R", "Core levels after adsorption of MeSH on metals with adsorbed O, changing the metal, with its usual cover of O", "Core levels after adsorption of MeSH on the metals, nitrides and oxides that meet in selective deposition, changing the surface"], "slab": "The slab was cut from the bulk crystal, with 4 atomic layers. The lowest 2 are held at the bulk's places. Here its cell has 64 Mo, 8 O, C, S and 4 H in all, on 1.12 nm², which makes 0.89 of the added species per nm². The pattern of O is borrowed from W(110).", "definition": "A binding energy is the energy that takes one electron out of that atom's core shell, with the other electrons relaxed and the nuclei held, as in the main line of an X-ray photoelectron spectrum (XPS). It counts from the Fermi level. For a shift from a gas, the clean face's work function is added. A shift is this line less the other, so that a positive one is a higher binding energy. Its initial-state part is the change in the depth of the shell's Kohn–Sham level without a hole, and its final-state part is the rest, which is negative where the hole is better screened. Satellites, multiplets and vibrations are left out.", "method": "Plane-wave PAW DFT in VASP 6.6.1, in r²SCAN, RPBE and PBEsol, all on that one structure, with a cutoff of 450 eV, real-space projectors, Gaussian smearing of 0.15 eV, a Γ-centred 3×3 mesh, and the Coulomb kernel cut off across the vacuum. The PAW files are Mo_sv, O, C, S_GW and H. Each energy is the difference of two self-consistent total energies, with and without the hole (ΔSCF). The hole is spherical and has no spin, and the rest of the core is frozen. The runs have no spin. The electron goes to the Fermi level. Our own classical correction, for a charge and its mirror image with the calculated dipole, takes out the repulsion of the hole's periodic images. Charges are Bader's, from critic2, and count the hole's own. They're only a rough guide to a shift, since a hole makes its atom's basin swell, and the border between two atoms of one element moves easily. So a species' gain of Bader electrons overstates what the hole draws from the slab, most of all where its atom is bonded to the surface. A bond here is a distance within about 0.4 Å of the sum of two covalent radii.", "scale": "The calculation gives only differences, so each functional is made to match one measured line of each element, which no shift depends on: S 2p3/2 at 170.2 eV in H2S gas (as given by Jolly, 1980); C 1s at 290.84 eV in CH4 gas (as given by Wang and Chong, 2025); Mo 3d5/2 at 227.9 eV from the Fermi level in molybdenum (as given by the X-Ray Data Booklet).", "known_errors": "Our lab check was on faces of metals, clean and with atoms or small molecules. r²SCAN missed 19 measured shifts of the substrate's own top atoms by 0.07 eV on average, or 20% of their mean size (RPBE by 0.06 eV and PBEsol by 0.06 eV), and by 0.1 at most, and had the right sign in 15 of the 15 of 0.2 eV or more. It missed 34 binding energies by 0.20 eV on average, or 0.05% (RPBE by 0.26 eV and PBEsol by 0.27 eV), and by 0.7 at most. In a change of those from one species or surface to another it missed by 0.29 eV, or 23% of the changes' mean size. That met our own marks. It had no case like this one, with such a species on this sort of substrate, so these values' errors may be larger. On the molecules by which we chose the PAW files, r²SCAN's shifts differed on average from those of all-electron PySCF, whose whole core relaxes, by 0.29 eV for S (6%; 6 molecules; 0.05 eV in the final-state part alone), 0.05 eV for C (1%; 10 molecules; 0.03 eV in the final-state part alone) and 0.17 eV for Mo (3%; 4 molecules; 0.04 eV in the final-state part alone). In tests on Al, Cu or Ru, a line moved by 0.02 eV on average and 0.07 at most with the holes twice as far apart, at the same coverage (6 holes, in PBEsol); by 0.01 eV on average and 0.02 at most with a finer k-mesh (6 holes, in PBEsol); by 0.04 eV on average and 0.14 at most with a cutoff of 600 eV and exact projectors (6 holes, in r²SCAN). At the top of a tall species the holes' distance moved one by 0.11 eV. No thicker slab of a metal was tested. No shift of a surface species from a free molecule was checked against measurements, and such a one also has the error of the face's vacuum level. The lines are for this coverage, and include the field of the species in the other cells. In three PBEsol tests outside metals, a quarter of the coverage moved a line by 0.14 to 0.37 eV, or 14 to 27% of the species' change to the vacuum level. A line also depends on its structure: bonds 0.02 Å shorter moved one molecule's Hf 4f by 0.22 eV.", "substrate": {"about": "Its own lines are of a hole in a supercell of 64 atoms of the bulk crystal, at the slab's calculated lattice. The scales' crystals have lattices of their own, so even a pure metal's line can differ a little from the one that sets its scale.", "binding_energy_eV": {"Mo 3d5/2": {"r²SCAN": 227.9, "RPBE": 227.9, "PBEsol": 227.9}}, "clean_face's_work_function_eV": {"r²SCAN": 5.09, "RPBE": 4.9, "PBEsol": 5.16}, "work_function_with_the_species_in_r²SCAN_eV": 4.31}, "lines": [{"line": "S 2p3/2", "atom": "S1", "which_is": "S in MeSH, bonded to H and C, and to Mo of the surface", "atoms_like_it_with_itself": 1, "bond_lengths_ang": {"H": [1.35], "C": [1.81], "surface Mo": [2.58]}, "hydrogen_bonds": ["donated to O, 2.21 Å from the H"], "height_over_the_clean_face's_outermost_heavy_atom_ang": 1.4, "binding_energy_eV": {"r²SCAN": 163.8, "RPBE": 163.79, "PBEsol": 163.75}, "shifts": [{"from": "free MeSH's S bonded to H and C", "eV": {"r²SCAN": -0.57, "RPBE": -0.76, "PBEsol": -0.6}, "initial-state_part_in_r²SCAN_eV": 2.5, "final-state_part_in_r²SCAN_eV": -3.07}], "in_r²SCAN": {"bader_charge_without_and_with_the_hole_e": [-0.04, -0.15], "species'_gain_of_bader_electrons_with_the_hole": 0.55, "correction_for_the_hole's_images_already_included_eV": -0.03}}, {"line": "C 1s", "atom": "C2", "which_is": "C in MeSH, bonded to 3 H and S", "atoms_like_it_with_itself": 1, "bond_lengths_ang": {"H": [1.09, 1.09, 1.09], "S": [1.81]}, "height_over_the_clean_face's_outermost_heavy_atom_ang": 2.2, "binding_energy_eV": {"r²SCAN": 285.22, "RPBE": 285.2, "PBEsol": 285.15}, "shifts": [{"from": "free MeSH's C bonded to 3 H and S", "eV": {"r²SCAN": -1.29, "RPBE": -1.44, "PBEsol": -1.3}, "initial-state_part_in_r²SCAN_eV": 1.35, "final-state_part_in_r²SCAN_eV": -2.64}], "in_r²SCAN": {"bader_charge_without_and_with_the_hole_e": [-0.14, -1.13], "species'_gain_of_bader_electrons_with_the_hole": 0.56, "correction_for_the_hole's_images_already_included_eV": -0.06}}, {"line": "Mo 3d5/2", "atom": "Mo3", "which_is": "surface Mo bonded to O and 10 Mo, and to S of the species", "atoms_like_it_with_itself": 1, "bond_lengths_ang": {"O": [2.11], "Mo": "2.60 to 3.24", "species S": [2.58]}, "height_over_the_clean_face's_outermost_heavy_atom_ang": -1.1, "binding_energy_eV": {"r²SCAN": 228.09, "RPBE": 228.04, "PBEsol": 228.05}, "shifts": [{"from": "the substrate's own line", "eV": {"r²SCAN": 0.19, "RPBE": 0.15, "PBEsol": 0.15}, "initial-state_part_in_r²SCAN_eV": 0.34, "final-state_part_in_r²SCAN_eV": -0.15}], "in_r²SCAN": {"bader_charge_without_and_with_the_hole_e": [0.46, 0.02], "correction_for_the_hole's_images_already_included_eV": 0.0}}], "agreement_of_the_functionals": {"shifts_whose_sign_they_agree_on": 3, "shifts_whose_sign_they_disagree_on": 0, "their_mean_span": "0.13 eV, or 19% of the shifts' mean size"}, "clean_face's_top_atoms'_binding_energies_in_r²SCAN_eV": ["Mo bonded to 2 O and 10 Mo, 1.1 Å deep: 228.29", "Mo bonded to O and 10 Mo, 1.2 Å deep: 228.05", "Mo bonded to 14 Mo, 3.4 Å deep: 228.01"], "structure": {"about": "In Å, with z along the outward normal. The atoms with lines are numbered, and the rest of the species and the slab's nearest atoms follow.", "cell_ang": [[10.891, 0.0, 0.0], [-3.63, 10.268, 0.0], [0.0, 0.0, 22.0]], "atoms": ["S1 0.00 0.00 0.00", "C2 -0.18 1.64 0.76", "Mo3 0.72 0.16 -2.47", "H -0.37 1.51 1.83", "H 0.77 2.15 0.60", "H -0.99 2.19 0.29", "H -1.28 -0.42 0.11", "O 2.26 1.08 -1.37", "O -2.40 -1.56 -1.41", "O 1.26 3.60 -1.42", "Mo -1.87 0.09 -2.55", "Mo 1.65 -2.37 -2.59", "Mo -0.06 -1.15 -4.78", "Mo -0.16 2.78 -2.63", "Mo 1.77 1.42 -4.74", "Mo 3.59 0.09 -2.53", "O -3.27 1.03 -1.40", "O 3.07 -1.54 -1.40", "Mo -0.96 1.41 -4.78", "Mo -0.96 -2.49 -2.54", "Mo 2.69 2.65 -2.55", "Mo 2.65 -1.14 -4.73", "Mo -2.76 2.66 -2.53"]}, "run_times": ["the ground state of a slab in VASP, in PBEsol and then RPBE and then r²SCAN (78 atoms): 3,663 s on 16 vCPUs (AMD EPYC).", "a core hole of a slab in VASP, in PBEsol and then RPBE and then r²SCAN, 3 runs (78 atoms): 3,270 to 4,433 s each on 16 vCPUs (AMD EPYC, Intel Xeon)."]}